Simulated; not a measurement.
{"formula": "MnSnTeO6", "space_group": "P-31c", "property": "relaxed structure and formation energy", "method": {"name": "r²SCAN+U (U = 1.7 eV on Mn)", "program": "our DFT code", "known_error": "On oxides and halides with a U in our tests, it missed measured formation enthalpies by 0.03 eV per atom and volumes by 1% on average. Its competing phases and elements may have used any of our builds. Put on one zero, their energies agreed within 0.13 meV per atom in nine of ten, but about one magnetic run in fifty ended in another state."}, "notes": ["A learned potential took the relaxation's first steps, and DFT finished it. No distortion of lower symmetry was looked for, except any that an order of spins or orbitals brings, so the crystal may be unstable against one.", "The values with spin–orbit coupling rest on a further run, with no atom moved and the spins started along c. All the others leave it out. In our tests on six compounds, our DFT code and VASP differed by 0.01 eV per atom on average in the coupling's effect on the formation energy.", "The hull is built from a list of measured and predicted phases of these elements, in the same method. Most of those were relaxed by a learned potential and then loosely by DFT, which in a few left the potential's cell as it was.", "The energies of the metals with a U, and of O₂, F₂ and Cl₂, each have a shift that is fitted to measured formation enthalpies.", "In our tests on oxides of divalent Mn or Ni, the gap in r²SCAN with a U was mostly too narrow, by up to 1.8 eV.", "r²SCAN+U can choose the wrong magnetic order, or give one to a crystal that really has none."], "caution": "Some of these results are doubtful; see the notes after them.", "values": {"formation_energy_eV_per_atom": -1.644, "energy_above_hull_meV_per_atom": 49, "band_gap_eV": 1.99, "gap_is_direct": true, "least_direct_gap_eV": 1.99, "density_g_per_cm3": 5.98, "volume_Å3_per_atom": 12.25, "magnetic_order": "antiferromagnetic", "kind_of_order_is_decided_in_this_method": true, "net_moment_μB_per_formula_unit": 0.0, "formation_energy_with_spin_orbit_eV_per_atom": -1.634, "band_gap_with_spin_orbit_eV": 2.0, "dimensions_of_bonding": 3, "is_polar": false, "nearest_neighbours_Å": {"Te–O": 1.94, "Sn–O": 2.07, "Mn–O": 2.25}, "neighbours": {"Mn": "6 O at 2.25 Å [MnO₆ octahedron]", "Sn": "6 O at 2.07 Å [SnO₆ octahedron, angles 79 to 96°]", "Te": "6 O at 1.94 Å [TeO₆ octahedron, angles 85 to 92°]", "O": "1 Te at 1.94 Å, 1 Sn at 2.07 Å and 1 Mn at 2.25 Å"}, "shortest_distances_of_other_pairs_Å": {"Mn–Sn": 3.81}, "lowest_mixture_of_other_formulas": [{"formula": "Mn2TeO6", "space_group": "P312", "share_of_atoms": 0.5, "formation_energy_eV_per_atom": -1.665, "structure_is_from": "our own calculations"}, {"formula": "SnO2", "space_group": "P4_2/mnm", "share_of_atoms": 0.278, "formation_energy_eV_per_atom": -1.968, "structure_is_from": "the Materials Project"}, {"formula": "SnTe3O8", "space_group": "Ia-3", "share_of_atoms": 0.222, "formation_energy_eV_per_atom": -1.375, "structure_is_from": "the Materials Project"}], "energy_above_that_mixture_meV_per_atom": 40}, "measured": ["Measured on MnSnTeO6 (chiral trigonal, MnSb2O6 type, P321): saturation moment per atom 0.5444 μB (powder, 2.5 K, pulsed-field magnetisation)."], "structure": {"cell": {"a": 5.244, "c": 9.256}, "sites": [["Mn", "2b", 0, 0, 0], ["Sn", "2c", "1/3", "2/3", 0.25], ["Te", "2d", "2/3", "1/3", 0.25], ["O", "12i", 0.019, 0.3661, 0.6344]], "relaxed_in": "r²SCAN+U (U = 1.7 eV on Mn)", "before_relaxation": {"source": "a calculated one from the Alexandria database", "space_group": "P-31c", "cell": {"a": 5.306, "c": 9.421}, "sites": [["Mn", "2b", 0, 0, 0], ["Sn", "2c", "1/3", "2/3", 0.25], ["Te", "2d", "2/3", "1/3", 0.25], ["O", "12i", 0.0191, 0.3661, 0.6343]]}}, "notes_on_the_results": {"notes": ["Through its 6 O, Mn shares corners with 6 Sn and 6 Te. Through its 6 O, Sn shares edges with 3 Te, and corners with 6 Mn. Through its 6 O, Te shares edges with 3 Sn, and corners with 6 Mn.", "The formation energy is relative to Mn's fitted energy, grey Sn, trigonal Te and O₂'s fitted energy.", "The crystal lies 49 meV per atom above another structure of this formula, one from OQMD in space group P321. That structure has a formation energy of −1.693 eV per atom and 12.0 Å³ per atom, and is listed with 27 atoms in its primitive cell. On its own mesh of k-points, that structure's gap is 1.1 eV in r²SCAN+U (a full calculation may find another magnetic order, and a gap that differs by about 1 eV).", "In rougher runs, whose k-points may differ, another magnetic order lies only 2.6 meV per Mn above the one that is given, and has a gap in r²SCAN+U that is about 0.3 eV narrower.", "Occupations of the d shells' natural orbitals, out of 1 for each spin, with U = 1.7 eV on Mn: Mn, majority 1.00 × 3, 0.99 × 2 and minority 0.07 × 2, 0.02 × 3.", "The band gap is direct, at Γ."]}, "run_times": {"relaxation_and_ground_state": ["The learned potential PET-OMat, first guess at the structure, which DFT may not use (18 atoms): 10 s on 4 vCPUs (AMD EPYC).", "Our DFT code, r²SCAN+U single point, 5 runs (18 atoms, spin-polarised): from 9 s (48 k-points, light settings) to 15 s (96 k-points, light settings) on 4 vCPUs (AMD EPYC), summing to 61 s.", "Our DFT code, r²SCAN+U single point, 7 runs (spin-polarised): from 9 s (18 atoms, 196 k-points) to 20 s (72 atoms, 24 k-points, light settings) on 16 vCPUs (AMD EPYC), summing to 95 s.", "Our DFT code, r²SCAN+U relaxation (18 atoms, 48 k-points, spin-polarised, 7 steps): 11 s on 16 vCPUs (AMD EPYC).", "Our DFT code, r²SCAN+U single point with band energies, 2 runs (18 atoms, 196 k-points, spin-polarised): 9 s (bands at 4 k-points) and 18 s (bands at 72 k-points) on 16 vCPUs (AMD EPYC).", "Our DFT code, r²SCAN+U single point with band energies (18 atoms, 48 k-points, bands at 10 k-points, spin-polarised): 18 s on 4 vCPUs (AMD EPYC).", "Our DFT code, r²SCAN+U+SOC single point with band energies (18 atoms, 48 k-points, bands at 10 k-points): 17 s on 16 vCPUs (AMD EPYC).", "Together these used 46 vCPU-minutes."]}}